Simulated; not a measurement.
{"formula": "MoCo2Ir", "space_group": "Amm2", "property": "relaxed structure and formation energy", "method": {"name": "r²SCAN", "program": "dft", "known_error": "On magnetic metals in our tests, it missed measured formation enthalpies by 0.08 eV per atom and volumes by 2% on average. Its competing phases and elements may have used any of our builds. Put on one zero, their energies agreed within 0.13 meV per atom in nine of ten, but about one magnetic run in fifty ended in another state."}, "notes": ["A learned potential took the relaxation's first steps, and DFT finished it. No distortion of lower symmetry was looked for, except any that an order of spins or orbitals brings, so the crystal may be unstable against one.", "The values with spin–orbit coupling rest on a further run, with no atom moved and the spins started along c. All the others leave it out.", "The hull is built from a list of measured and predicted phases of these elements, in the same method. Most of those were relaxed by a learned potential and then loosely by DFT, which in a few left the potential's cell as it was.", "In our tests the cohesive energies of 22 transition metals missed by 0.4 eV per atom on average, and a compound carries its elements' errors in proportion.", "The states at the Fermi level are averaged over about 0.1 eV.", "A label such as Mo1 counts that element's sites, in the structure's order.", "The formation energy is relative to bcc Mo, ferromagnetic fcc Co (lower in r²SCAN than its usual form) and fcc Ir.", "Our list of phases has no other structure of this formula, so none was compared.", "r²SCAN puts the magnetic metals Cr, Fe and Co too low in energy beside many of their compounds, so one that has been made can seem unstable, most of all where that element is among its competing phases. In our tests, the formation energies of CoSb, Co₂P, Zr₂Co, HfCo₂, FeGe, FeSi and Cr₃Si lay about 0.1 to 0.2 eV per atom above measured ones, but those of Pt's alloys with Cr or Fe (CrPt₃, FePt, FePt₃ and Fe₃Pt) lay about as far below.", "r²SCAN can give a metal moments that are too large, or that the real one lacks, and can choose the wrong order."], "structure": {"cell": {"a": 4.208, "b": 5.314, "c": 9.093}, "sites": [["Mo", "2a", 0, 0, 0], ["Mo", "2b", 0.5, 0, 0.3371], ["Co", "2a", 0, 0, 0.504], ["Co", "2b", 0.5, 0, 0.838], ["Co", "4d", 0, 0.2462, 0.7572], ["Ir", "4e", 0.5, 0.2429, 0.5902]], "relaxed_in": "r²SCAN", "before_relaxation": {"source": "a calculated one from the Open Quantum Materials Database", "space_group": "Amm2", "cell": {"a": 4.184, "b": 5.321, "c": 9.151}, "sites": [["Mo", "2a", 0, 0, 0], ["Mo", "2b", 0.5, 0, 0.3393], ["Co", "2a", 0, 0, 0.507], ["Co", "2b", 0.5, 0, 0.837], ["Co", "4d", 0, 0.245, 0.7606], ["Ir", "4e", 0.5, 0.2431, 0.5939]]}}, "values": {"formation_energy_eV_per_atom": -0.063, "energy_above_hull_meV_per_atom": 107, "cohesive_energy_eV_per_atom": 5.61, "band_gap_eV": 0.0, "states_at_fermi_level_per_eV_per_atom": 0.54, "unenhanced_sommerfeld_coefficient_mJ_per_K2_per_mol_of_atoms": 1.27, "density_g_per_cm3": 13.26, "volume_Å3_per_atom": 12.71, "magnetic_order": "antiferromagnetic", "kind_of_order_is_decided_in_this_method": true, "net_moment_μB_per_formula_unit": 0.0, "formation_energy_with_spin_orbit_eV_per_atom": -0.066, "band_gap_with_spin_orbit_eV": 0.0, "states_at_fermi_level_with_spin_orbit_per_eV_per_atom": 0.54, "dimensions_of_bonding": 3, "is_polar": true, "nearest_neighbours_Å": {"Mo–Co": 2.57, "Ir–Ir": 2.58, "Co–Ir": 2.59}, "neighbours": {"Mo1": "8 Co (4 at 2.57, 2 at 2.66 and 2 at 2.70 Å) and 4 Ir at 2.64 Å [anticuboctahedron]", "Mo2": "8 Co (2 at 2.59, 4 at 2.60 and 2 at 2.66 Å) and 4 Ir (2 at 2.63 and 2 at 2.64 Å) [anticuboctahedron]", "Co1": "4 Ir at 2.59 Å, 4 Mo (2 at 2.59 and 2 at 2.66 Å) and 4 Co (2 at 2.62 and 2 at 2.65 Å) [anticuboctahedron]", "Co2": "4 Mo (2 at 2.57 and 2 at 2.66 Å), 4 Co at 2.58 Å and 4 Ir (2 at 2.60 and 2 at 2.67 Å) [anticuboctahedron]", "Co3": "4 Mo (1 at 2.57, 2 at 2.60 and 1 at 2.70 Å), 6 Co at 2.58 to 2.70 Å and 2 Ir at 2.60 Å [anticuboctahedron]", "Ir": "2 Ir at 2.58 and 2.73 Å, 6 Co (2 at 2.59, 3 at 2.60 and 1 at 2.67 Å) and 4 Mo (1 at 2.63 and 3 at 2.64 Å) [anticuboctahedron]"}, "shortest_distances_of_other_pairs_Å": {"Mo–Mo": 3.7}, "lowest_mixture_of_other_formulas": [{"formula": "MoIr", "space_group": "Pmma", "share_of_atoms": 0.5, "formation_energy_eV_per_atom": -0.34, "structure_is_from": "the Materials Project"}, {"formula": "Co", "share_of_atoms": 0.5}], "energy_above_that_mixture_meV_per_atom": 107}, "run_times": {"relaxation_and_ground_state": ["The learned potential PET-OMat, first guess at the structure, which DFT may not use (8 atoms): 7 s on 4 vCPUs (AMD EPYC).", "r²SCAN single point, 9 runs (8 atoms): from 21 s (336 k-points, light settings) to 77 s (336 k-points, spin-polarised, light settings) on 4 vCPUs (Intel Xeon), summing to 7.2 min.", "r²SCAN single point, 11 runs (spin-polarised): from 22 s (16 atoms, 168 k-points, light settings) to 2.5 min (16 atoms, 192 k-points, light settings) on 16 vCPUs (Intel Xeon), summing to 9.0 min.", "r²SCAN relaxation, 3 runs (spin-polarised): from 25 s (8 atoms, 360 k-points, 6 steps) to 63 s (16 atoms, 180 k-points, 5 steps) on 16 vCPUs (Intel Xeon), summing to 2.0 min.", "r²SCAN single point (8 atoms, 336 k-points, spin-polarised, light settings): 6.2 min on 4 vCPUs (Intel Xeon).", "r²SCAN single point with band energies (16 atoms, 432 k-points, bands at 210 k-points, spin-polarised): 2.8 min on 16 vCPUs (Intel Xeon).", "r²SCAN single point with density of states (16 atoms, 108 k-points, 864-point k-mesh for the density of states, spin-polarised): 48 s on 16 vCPUs (Intel Xeon).", "r²SCAN+SOC single point with density of states (16 atoms, 108 k-points, 864-point k-mesh for the density of states): 2.8 min on 16 vCPUs (Intel Xeon).", "Together these used 5.5 vCPU-hours."]}}